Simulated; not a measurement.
{"material": "amorphous SiO₂/largely crystalline HfO₂ with an oxide layer of 75% C and 25% Dy", "family": "dipole layers between amorphous silica and largely crystalline hafnia", "design": {"dopant": "Dy", "codopant": "C", "share": 75}, "added_cations_1e14_per_cm2": {"C": 5.44, "Dy": 1.81}, "method": "Learned potentials made this structure. NEP89 quenched the two films, and PET-MAD relaxed them, and then, with every mass set to 25 u, melted the middle of the stack at 5000 K, held it at 3200 K for 4.5 ps, cooled it to 1400 K in 9 ps and then to 100 K, and relaxed it. r²SCAN in our DFT code at 500 eV (PAW, Γ point, dipole correction) then relaxed it for up to 12 steps, towards 0.12 eV/Å. Atoms tagged 0 stayed where the potentials put them, and those tagged 2 moved as one body. The undoped stacks' and crystalline oxides' values were calculated beforehand in our DFT code, with the same PAW files. A threshold shift is the vacuum step of a blank, which is the same stack with a layer of HfO₂, less this stack's. The learned potential is poor for open 4f shells, so it melted Y in place of Dy, and only the DFT relaxation tells the two apart. There Dy is trivalent, with its 4f electrons held in the core, so their levels are left out of the gap. In trials with C alone, no chain of bonds joined the silica to the hafnia in 12 of 16 cells. The shift of such a cell is that of two separate faces with the oxide between them, and not of a bonded gate stack. About half of the carbon was free CO₂.", "check_against_measurements": "This method missed its check: for six elements, differences between mean shifts were 0.32 V off, where 0.25 was allowed and predicting no change gives 0.44. That supports a large change's direction, and not its size. The other quantities are unchecked. No measured shift was compared for C. Measured with Dy alone, in other stacks: about −0.25 V from a 1 nm cap, of which an unknown share reached the interface (Van Elshocht et al., Journal of Vacuum Science and Technology B 27, 209, 2009).", "limits": "There is no silicon channel, gate metal or fixed charge, and the layer was put at the interface by hand. The potentials have no explicit long-range electrostatics. PET-MAD's energies favour large dipoles more than r²SCAN's do, so it probably exaggerates differences between layers. The slab's free faces can set its gap. The melt's height is fixed by an assumed volume for each oxide, which the added thickness mostly repeats.", "note": "This is one small glass. Its step scatters from glass to glass by 0.6 to 1.2 V, depending on the layer, so only the mean of many is a prediction. A state's shares are as our DFT code divides it among the atoms, and another division would give other shares.", "caution": "Some of these results are doubtful; see the notes after them.", "zero_of_the_shifts": "The blank only adds HfO₂ to HfO₂, which should shift nothing, yet its vacuum step lies 0.26 ± 0.05 V from that of the stack with no layer, for an unknown cause. So the zero of these shifts is unsure by about that much, and those from the blank were mostly more negative than the measured ones.", "r2SCAN": {"vacuum_step_hafnia_less_silica_eV": -1.405, "slab_gap_eV": 4.404, "highest_filled_state_shares": {"O": 0.95, "Si": 0.0, "Hf": 0.03, "C": 0.0, "Dy": 0.02}, "lowest_empty_state_shares": {"O": 0.39, "Si": 0.0, "Hf": 0.61, "C": 0.0, "Dy": 0.0}, "threshold_shift_V": -0.139, "largest_force_left_eV_per_angstrom": 1.286, "dopants": {"C": {"effective_coordination_number": 2.44, "oxygen_bond_angstrom": 1.221, "share_of_its_oxygens_on_Si": 0.13, "share_of_its_oxygens_on_Hf": 0.47}, "Dy": {"effective_coordination_number": 3.97, "oxygen_bond_angstrom": 2.178, "share_of_its_oxygens_on_Si": 0.57, "share_of_its_oxygens_on_Hf": 0.43}}, "Si_O_Si_bridges": 45, "oxygens_on_one_Si": 6, "O_O_bonds": 0}, "structure_from_the_learned_potentials": {"cell_angstrom": [10.5, 10.5, 30.0], "elements": "O Si Si Si O O O Si O O O O O O O Si O O Si Si O O Si O O Si O O Si O Si O Si O Si O O O Si O O O O O Si Si O O O Si O O O O Si O O Si O O O O O Si O Si O Si Si Si O O O O O Hf O Hf O O Hf Hf Hf Hf Hf O O O Hf O O O O Hf O Hf O O O O O O O O O O O O O Hf O Hf Hf O Hf Hf O O O O Hf Hf O O O Hf O O Hf O Hf Hf Hf O O O Hf O O O O Hf O O O C O C O Dy O O C O O O O O Dy O C C O O O O C", "tags": "11101010011010101100010010001110100001111110111101101010100001010011101011112111111121212122222122121222122212212221111121112221112222112212212111111111111111111111111", "positions_angstrom": [[2.147, 5.22, 14.545], [6.796, 9.676, 10.405], [3.055, 6.134, 13.62], [6.634, 8.382, 7.453], [5.623, 1.178, 12.702], [3.826, 2.789, 8.768], [7.818, 8.696, 11.26], [9.465, 2.589, 8.221], [0.504, 2.255, 7.757], [7.25, 5.936, 13.735], [10.366, 7.786, 10.927], [0.215, 10.23, 7.714], [5.248, 9.694, 10.894], [9.564, 5.928, 6.033], [7.25, 0.726, 10.753], [0.152, 10.073, 6.079], [8.888, 9.145, 17.016], [5.196, 3.556, 10.811], [8.408, 1.641, 5.784], [4.251, 2.934, 7.228], [5.741, 6.997, 7.455], [3.681, 9.9, 12.886], [5.97, 5.375, 7.376], [7.142, 5.053, 6.312], [6.324, 5.91, 11.414], [5.689, 0.572, 6.046], [8.088, 7.968, 6.91], [10.138, 7.206, 8.344], [10.281, 1.198, 10.614], [2.495, 6.196, 12.095], [5.568, 5.028, 10.227], [8.391, 1.663, 7.419], [3.789, 2.842, 10.374], [6.766, 9.087, 8.895], [2.854, 0.858, 6.092], [1.548, 0.157, 5.42], [4.211, 0.313, 5.376], [1.247, 1.04, 9.93], [10.439, 6.562, 9.823], [5.522, 7.99, 13.294], [4.132, 5.782, 9.978], [9.878, 9.511, 12.863], [2.584, 3.845, 10.827], [4.683, 4.481, 6.929], [9.426, 8.992, 11.376], [4.235, 8.805, 13.934], [7.81, 1.203, 17.215], [9.437, 2.332, 9.821], [3.076, 2.492, 6.167], [7.13, 1.533, 12.204], [1.486, 6.042, 9.714], [6.43, 4.784, 8.812], [9.496, 5.446, 10.477], [9.149, 4.119, 7.824], [5.909, 6.412, 12.981], [2.651, 0.53, 7.702], [3.132, 7.664, 14.246], [9.586, 7.378, 6.81], [9.504, 0.503, 5.385], [8.792, 3.213, 5.385], [6.974, 1.133, 5.195], [3.661, 1.38, 11.038], [6.045, 9.573, 6.54], [4.545, 0.305, 11.86], [5.433, 1.809, 7.082], [8.686, 4.574, 6.33], [10.363, 1.544, 12.185], [9.671, 0.564, 13.316], [2.656, 5.477, 10.65], [1.196, 0.878, 8.336], [9.647, 10.241, 10.374], [10.424, 8.464, 5.913], [8.405, 2.888, 21.112], [4.771, 5.215, 17.835], [1.717, 4.754, 20.158], [8.386, 6.599, 19.099], [10.168, 1.206, 22.99], [3.19, 3.431, 20.65], [4.974, 7.895, 21.106], [10.113, 2.388, 19.017], [2.709, 0.582, 18.546], [10.291, 3.583, 20.638], [10.251, 9.092, 20.592], [6.934, 9.092, 20.641], [6.668, 4.985, 24.378], [1.329, 7.757, 21.184], [4.92, 8.937, 24.743], [4.007, 10.245, 19.782], [4.92, 7.569, 23.272], [4.615, 4.89, 20.617], [3.164, 3.734, 22.792], [6.668, 6.452, 22.984], [10.172, 3.734, 22.795], [10.168, 4.983, 24.381], [3.166, 1.205, 22.987], [4.998, 3.301, 17.439], [4.915, 3.688, 24.743], [1.421, 8.933, 24.744], [8.378, 7.744, 21.116], [10.167, 6.453, 22.988], [1.435, 2.435, 21.191], [1.42, 3.687, 24.755], [1.417, 0.876, 24.805], [8.418, 0.88, 24.804], [9.831, 5.3, 19.739], [8.414, 6.131, 24.802], [6.675, 3.732, 22.795], [4.919, 0.878, 24.797], [4.939, 2.418, 21.211], [4.919, 2.319, 23.271], [6.676, 8.982, 22.789], [0.732, 4.287, 15.575], [1.418, 7.568, 23.269], [1.417, 6.13, 24.802], [8.419, 7.57, 23.27], [1.185, 6.276, 18.981], [6.551, 0.12, 18.827], [3.333, 2.502, 18.797], [6.294, 2.908, 18.794], [7.474, 8.431, 15.328], [10.168, 10.23, 24.375], [3.1, 8.728, 20.648], [1.448, 10.01, 19.833], [6.65, 7.86, 19.075], [3.17, 6.454, 22.988], [6.67, 10.234, 24.374], [10.17, 8.983, 22.788], [8.579, 10.181, 20.458], [6.527, 3.61, 20.636], [6.141, 3.537, 15.937], [1.417, 2.321, 23.279], [8.42, 2.323, 23.276], [3.167, 10.23, 24.374], [8.423, 3.688, 24.753], [0.981, 1.376, 17.613], [1.058, 5.361, 17.265], [3.167, 4.982, 24.379], [6.672, 1.204, 22.984], [10.341, 0.998, 14.728], [4.92, 6.13, 24.805], [8.422, 8.937, 24.745], [5.079, 6.386, 19.4], [3.167, 8.982, 22.787], [4.675, 9.733, 15.281], [8.089, 0.818, 13.336], [7.196, 0.695, 18.041], [1.344, 8.084, 17.037], [4.113, 10.354, 16.309], [10.137, 3.007, 16.896], [8.657, 4.811, 12.317], [9.607, 4.57, 14.474], [4.433, 1.036, 16.659], [0.08, 2.261, 17.829], [1.957, 0.297, 14.933], [3.115, 7.202, 19.26], [4.599, 5.591, 13.482], [6.958, 5.439, 19.937], [3.297, 9.715, 17.048], [7.712, 4.884, 15.653], [1.513, 2.48, 14.996], [8.185, 8.778, 16.169], [1.198, 1.232, 14.896], [0.16, 7.607, 15.107], [8.234, 6.114, 17.259], [10.16, 7.758, 19.097], [7.581, 3.056, 12.134], [0.763, 7.854, 16.061]]}, "structure_after_r2SCAN": {"cell_angstrom": [10.5, 10.5, 30.0], "elements": "O Si Si Si O O O Si O O O O O O O Si O O Si Si O O Si O O Si O O Si O Si O Si O Si O O O Si O O O O O Si Si O O O Si O O O O Si O O Si O O O O O Si O Si O Si Si Si O O O O O Hf O Hf O O Hf Hf Hf Hf Hf O O O Hf O O O O Hf O Hf O O O O O O O O O O O O O Hf O Hf Hf O Hf Hf O O O O Hf Hf O O O Hf O O Hf O Hf Hf Hf O O O Hf O O O O Hf O O O C O C O Dy O O C O O O O O Dy O C C O O O O C", "tags": "11101010011010101100010010001110100001111110111101101010100001010011101011112111111121212122222122121222122212212221111121112221112222112212212111111111111111111111111", "positions_angstrom": [[2.026, 4.877, 14.45], [6.83, 9.572, 10.43], [2.911, 5.816, 13.528], [6.634, 8.382, 7.453], [5.578, 0.928, 12.776], [3.826, 2.789, 8.768], [7.876, 8.57, 11.218], [9.465, 2.589, 8.221], [0.504, 2.255, 7.757], [7.08, 5.537, 13.793], [10.443, 7.695, 10.888], [0.215, 10.23, 7.714], [5.288, 9.531, 10.91], [9.564, 5.928, 6.033], [7.267, 0.611, 10.848], [0.152, 10.073, 6.079], [8.61, 8.666, 16.634], [5.211, 3.406, 10.78], [8.408, 1.641, 5.784], [4.251, 2.934, 7.228], [5.741, 6.997, 7.455], [3.623, 9.627, 12.8], [5.97, 5.375, 7.376], [7.142, 5.053, 6.312], [6.328, 5.694, 11.418], [5.689, 0.572, 6.046], [8.088, 7.968, 6.91], [10.138, 7.206, 8.344], [10.243, 1.129, 10.577], [2.312, 5.961, 12.03], [5.54, 4.892, 10.209], [8.391, 1.663, 7.419], [3.8, 2.691, 10.369], [6.766, 9.087, 8.895], [2.854, 0.858, 6.092], [1.548, 0.157, 5.42], [4.211, 0.313, 5.376], [1.231, 1.023, 9.93], [10.443, 6.472, 9.78], [5.378, 7.632, 13.168], [4.094, 5.634, 10.005], [9.908, 9.424, 12.806], [2.568, 3.66, 10.82], [4.683, 4.481, 6.929], [9.481, 8.889, 11.317], [4.107, 8.45, 13.797], [7.3, 0.508, 17.054], [9.399, 2.282, 9.81], [3.076, 2.492, 6.167], [7.075, 1.367, 12.313], [1.454, 5.855, 9.613], [6.43, 4.784, 8.812], [9.456, 5.391, 10.418], [9.149, 4.119, 7.824], [5.795, 6.062, 12.982], [2.651, 0.53, 7.702], [2.98, 7.343, 14.128], [9.586, 7.378, 6.81], [9.504, 0.503, 5.385], [8.792, 3.213, 5.385], [6.974, 1.133, 5.195], [3.708, 1.214, 11.008], [6.045, 9.573, 6.54], [4.519, 0.098, 11.865], [5.433, 1.809, 7.082], [8.686, 4.574, 6.33], [10.284, 1.473, 12.143], [9.669, 0.46, 13.275], [2.591, 5.285, 10.592], [1.196, 0.878, 8.336], [9.663, 10.151, 10.32], [10.424, 8.464, 5.913], [7.755, 2.139, 20.791], [4.025, 4.494, 17.536], [1.055, 4.01, 19.907], [7.745, 5.864, 18.758], [9.51, 0.435, 22.666], [2.554, 2.692, 20.328], [4.331, 7.174, 20.788], [9.392, 1.826, 18.61], [1.999, -0.09, 18.326], [9.637, 2.858, 20.33], [9.551, 8.386, 20.284], [6.259, 8.319, 20.323], [6.01, 4.214, 24.054], [0.662, 6.982, 20.831], [4.261, 8.166, 24.419], [3.315, 9.598, 19.564], [4.261, 6.798, 22.949], [3.974, 4.159, 20.322], [2.505, 2.963, 22.469], [6.01, 5.681, 22.66], [9.513, 2.963, 22.472], [9.509, 4.212, 24.057], [2.508, 0.434, 22.663], [4.476, 2.622, 17.012], [4.257, 2.916, 24.419], [0.762, 8.162, 24.42], [7.724, 7.005, 20.799], [9.509, 5.682, 22.664], [0.775, 1.668, 20.85], [0.762, 2.916, 24.431], [0.759, 0.105, 24.481], [7.76, 0.109, 24.48], [9.189, 4.629, 19.518], [7.756, 5.36, 24.478], [6.017, 2.961, 22.471], [4.261, 0.107, 24.473], [4.288, 1.674, 20.891], [4.26, 1.548, 22.948], [6.017, 8.211, 22.466], [0.564, 3.952, 15.412], [0.759, 6.797, 22.946], [0.758, 5.359, 24.478], [7.76, 6.799, 22.946], [0.545, 5.652, 18.912], [5.872, -0.637, 18.475], [2.675, 1.768, 18.502], [5.652, 2.181, 18.471], [7.429, 8.486, 14.62], [9.51, 9.459, 24.052], [2.46, 8.028, 20.35], [0.762, 9.278, 19.55], [6.006, 7.114, 18.742], [2.511, 5.683, 22.664], [6.012, 9.462, 24.05], [9.512, 8.212, 22.465], [7.891, 9.45, 20.136], [5.878, 2.866, 20.301], [5.729, 2.999, 15.651], [0.759, 1.55, 22.955], [7.762, 1.552, 22.953], [2.509, 9.459, 24.05], [7.765, 2.917, 24.43], [0.332, 0.794, 17.313], [0.568, 5.029, 17.059], [2.509, 4.211, 24.055], [6.013, 0.433, 22.661], [10.396, 0.942, 14.635], [4.261, 5.359, 24.481], [7.763, 8.166, 24.422], [4.426, 5.63, 19.065], [2.509, 8.211, 22.464], [4.559, 9.206, 15.209], [8.088, 0.691, 13.428], [6.598, -0.022, 17.794], [0.836, 8.045, 16.597], [3.897, 9.924, 16.118], [9.716, 2.609, 16.568], [8.56, 4.691, 12.233], [9.539, 4.194, 14.209], [4.242, 0.619, 16.304], [-0.51, 1.744, 17.476], [1.915, 0.006, 14.75], [2.484, 6.529, 18.976], [4.441, 5.244, 13.349], [6.31, 4.69, 19.573], [3.026, 9.34, 16.839], [7.545, 4.004, 15.384], [1.664, 2.184, 15.239], [8.016, 8.572, 15.626], [1.249, 1.004, 14.872], [-0.088, 7.11, 14.679], [7.698, 5.368, 16.928], [9.486, 7.089, 18.768], [7.446, 2.913, 12.314], [0.39, 7.578, 15.632]]}, "notes_on_the_results": {"known_limit": "Where our DFT code holds a lanthanide's 4f shell in the core, it uses pslibrary's PAW files with an added f projector. That projector was set by agreement with VASP, so a repeat in VASP isn't wholly independent. "}, "run_times": ["melt and quench of 2 cells with the learned potential PET-MAD, 64 runs (167 atoms): 2,157 to 5,094 s each on 4 vCPUs (AMD EPYC, Intel Xeon).", "r²SCAN relaxation in our DFT code, 122 runs (167 atoms): 182 to 1,385 s each on 16 vCPUs (AMD EPYC, Intel Xeon).", "HSE06 single point in our DFT code, 4 runs (167 atoms): 470 to 719 s each on 16 vCPUs (AMD EPYC).", "r²SCAN relaxation in our DFT code (167 atoms): 643 s on 16 vCPUs (AMD EPYC)."]}